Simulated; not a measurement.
{"formula": "C5H16CrN2O4", "space_group": "P-1", "property": "Bader charges", "method": {"name": "r²SCAN+rVV10, with Bader's analysis of the density", "program": "our DFT code", "known_error": "In our tests on over 100 crystals, our DFT code's and VASP's mean charges of an element differed by 0.01 e in the median, and by about 0.3 e at most, in perchlorates, where our DFT code's match a calculation with all the electrons."}, "notes": ["Sites are numbered by element in the order of the structure's list, and are given only where an element's atoms differ by 0.05 e or more.", "A Bader charge is not an oxidation state: in a salt it's usually smaller, and in an alloy it also counts how the atoms share the space.", "Our own script averages the atoms' charges, and gives any maximum of the density on a bond between two like atoms of a non-metal or metalloid to those atoms.", "The remaining notes are on the crystal's structure and ground state.", "In a crystal of molecules, the gap in r²SCAN+rVV10 was typically 35 to 45% narrower than by G₀W₀ in our tests."], "values": {"mean_charges_e": {"N": -1.18, "H": 0.22, "Cr": 2.17, "C": 0.11, "O": -0.95}, "charges_of_unlike_sites_e": {"H1": 0.04, "H2": 0.51, "H3": 0.5, "H4": 0.51, "H5": 0.01, "H6": 0.52, "H7": 0.51, "H8": 0.51, "H9": 0.02, "H10": 0.06, "H11": 0.08, "H12": 0.03, "H13": 0.03, "H14": 0.04, "H15": 0.07, "H16": 0.03, "C1": 0.09, "C2": -0.07, "C3": 0.3, "C4": 0.29, "C5": -0.05, "O1": -1.03, "O2": -0.86, "O3": -1.0, "O4": -0.93}, "mean_basin_volumes_Å3": {"N": 12.7, "H": 4.7, "Cr": 7.4, "C": 8.0, "O": 17.4}}, "structure": {"cell": {"a": 5.617, "b": 9.031, "c": 9.488, "alpha": 110.02, "beta": 103.26, "gamma": 92.88}, "sites": [["N", "2i", 0.0421, 0.0476, 0.3391], ["N", "2i", 0.1214, 0.4944, 0.8384], ["H", "2i", 0.0093, 0.8519, 1.0027], ["H", "2i", 0.059, 0.0526, 0.661], ["H", "2i", 0.0663, 0.5211, 0.1687], ["H", "2i", 0.1271, 0.1169, 0.4548], ["H", "2i", 0.1174, 0.4026, 0.4888], ["H", "2i", 0.1594, 0.3878, 0.7641], ["H", "2i", 0.1777, 0.0061, 0.2825], ["H", "2i", 0.2172, 0.5116, 0.9519], ["H", "2i", 0.234, 0.3101, 0.0945], ["H", "2i", 0.2398, 0.9501, 0.8475], ["H", "2i", 0.25, 0.822, 0.6614], ["H", "2i", 0.2602, 0.1318, 0.1295], ["H", "2i", 0.2637, 0.49, 0.3833], ["H", "2i", 0.2949, 0.5925, 0.7103], ["H", "2i", 0.3412, 0.7135, 0.9079], ["H", "2i", 0.3568, 0.3168, 0.4125], ["Cr", "2i", 0.4541, 0.7691, 0.2755], ["C", "2i", 0.0055, 0.2736, 0.2397], ["C", "2i", 0.1295, 0.2119, 0.1067], ["C", "2i", 0.1277, 0.8648, 0.7366], ["C", "2i", 0.2039, 0.6347, 0.8038], ["C", "2i", 0.1966, 0.3772, 0.3896], ["O", "2i", 0.2384, 0.2117, 0.6576], ["O", "2i", 0.3256, 0.7996, 0.4162], ["O", "2i", 0.3569, 0.585, 0.1482], ["O", "2i", 0.3823, 0.8973, 0.1918]], "relaxed_in": "r²SCAN+rVV10", "starting_structure": "a measured one from the Crystallography Open Database"}, "ground_state": {"method": "r²SCAN+rVV10", "program": "our DFT code", "energy_above_hull_meV_per_atom": 122, "magnetic_order": "none"}, "notes_on_the_results": {"notes": ["The remaining notes are on the crystal's structure and ground state.", "Its volume ends 5% smaller than in the measured structure from which it began. The calculation leaves out thermal and zero-point expansion."]}, "run_times": {"this_property": ["Our DFT code, r²SCAN+rVV10 single point with Bader charges (56 atoms, 96 k-points): 49 s on 16 vCPUs (Intel Xeon)."]}}